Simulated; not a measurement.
{"formula": "KZnSb", "space_group": "P6_3/mmc", "property": "effective masses", "method": {"name": "r²SCAN+rVV10 without spin–orbit coupling or phonons, as the bare bands' conductivity masses, averaged over each edge's carriers at 300 K", "program": "The DFT code and BoltzTraP2 26.3.1", "known_error": "In our tests against HSE06 with spin–orbit coupling, r²SCAN's mean masses were 8% off for the electrons of 12 semiconductors and 13% off for the holes of nine, which were mostly too light."}, "notes": ["A carrier's mass is the harmonic mean over directions.", "The distance to the next band is the least at one k-point, among the states within 0.1 eV of the edge.", "Spin–orbit coupling on its heavy atoms can change the masses markedly.", "Spin–orbit coupling splits a degenerate valence top, and can make the holes' density-of-states mass lighter.", "The remaining notes are on the crystal's structure and ground state.", "Without spin–orbit coupling, a narrow gap in r²SCAN+rVV10 of a compound of Sb, Te, Hg or Tl can be too wide as well as too narrow.", "With spin–orbit coupling a gap in r²SCAN+rVV10 is usually too narrow, so it needn't be nearer the real one than the gap without."], "structure": {"cell": {"a": 4.507, "c": 10.37}, "sites": [["K", "2a", 0, 0, 0], ["Zn", "2c", "1/3", "2/3", 0.25], ["Sb", "2d", "1/3", "2/3", 0.75]], "relaxed_in": "r²SCAN+rVV10", "starting_structure": "a measured one from the Crystallography Open Database"}, "values": {"electron_mass_mₑ": 0.1, "electron_masses_by_direction_mₑ": {"in the ab plane": 0.069, "along c": 1.2}, "electron_density_of_states_mass_mₑ": 0.19, "effective_density_of_conduction_states_at_300_K_per_cm3": 2.1e+18, "conduction_bottom_at": "Γ", "distance_to_the_next_conduction_band_eV": 0.0, "hole_mass_mₑ": 0.34, "hole_masses_by_direction_mₑ": {"in the ab plane": 0.23, "along c": 3.7}, "hole_density_of_states_mass_mₑ": 0.88, "effective_density_of_valence_states_at_300_K_per_cm3": 2.1e+19, "valence_top_at": "Γ", "distance_to_the_next_valence_band_eV": 0.0}, "ground_state": {"method": "r²SCAN+rVV10", "program": "dft", "energy_above_hull_meV_per_atom": 0, "magnetic_order": "none"}, "notes_on_the_results": {"notes": ["Two bands meet at the valence top."]}, "run_times": {"this_property": ["r²SCAN+rVV10 single point with band energies, 3 runs (6 atoms, 75 k-points): from 10 s (bands at 36 k-points) to 16 s (bands at 111 k-points) on 4 vCPUs (AMD EPYC), summing to 40 s.", "r²SCAN+rVV10 single point with band energies, 3 runs (6 atoms, 75 k-points): from 8 s (bands at 320 k-points) to 11 s (bands at 161 k-points) on 16 vCPUs (AMD EPYC), summing to 28 s.", "BoltzTraP2, band interpolation and Boltzmann transport (6 atoms, 6 bands, 364 irreducible k-points): 24 s on 4 vCPUs (AMD EPYC).", "Together these used 12 vCPU-minutes."]}}